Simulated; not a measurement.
{"formula": "NaNpI4", "space_group": "C2/m", "property": "magnetic ground state among collinear orders", "method": {"name": "r²SCAN+rVV10", "program": "dft", "known_error": "On compounds of Ce, Yb and the actinides in our tests, it told rightly whether a magnet has a net moment or is an antiferromagnet in 29 of 41, and gave moments to 30 of 43 that have no magnetic order."}, "notes": ["The moments are spins alone, and a site's is that within a sphere whose radius is about 0.4 of its atom's shortest bond.", "The values with spin–orbit coupling rest on a further run, with no atom moved and the spins started along c. All the others leave it out. A small change in an actinide's spin doesn't show that the coupling matters little.", "A partly filled 5f shell has several states in r²SCAN, and a calculation can end in one that is up to 0.1 eV per atom above the lowest, with another gap and another ranking of the magnetic orders.", "The moments on neptunium are the spins alone, without the orbital moment, which opposes the spin and is usually as large or larger. The real moments on neptunium, and their order, may be quite different, or they may vanish.", "r²SCAN puts the filled 5f levels of neptunium too high and the empty ones too low, so the real gap may be much wider than r²SCAN's, as it was by 1.5 to 2 eV in our tests of three dioxides.", "With spin–orbit coupling a gap in r²SCAN+rVV10 is usually too narrow, so it needn't be nearer the real one than the gap without."], "caution": "Some of these results are doubtful; see the notes after them.", "structure": {"cell": {"a": 15.88, "b": 4.537, "c": 7.765, "beta": 118.83}, "sites": [["Na", "2a", 0, 0, 0], ["Np", "2d", 0, 0.5, 0.5], ["I", "4i", 0.1312, 0, 0.4734], ["I", "4i", 0.3752, 0, 0.0507]], "relaxed_in": "r²SCAN+rVV10", "starting_structure": "a calculated one from the Alexandria database"}, "values": {"magnetic_order": "ferromagnetic", "kind_of_order_is_decided_in_this_method": false, "net_moment_μB_per_formula_unit": 4.0, "magnetisation_T": 0.19, "site_moments_μB": {"Np": 3.83}, "with_spin_orbit": {"sizes_of_spin_moments_μB": {"Np": 3.7}, "net_spin_moment_μB_per_formula_unit": 3.89}, "without_it_on_the_same_k_points": {"sizes_of_spin_moments_μB": {"Np": 3.83}, "net_spin_moment_μB_per_formula_unit": 4.0}, "list_of_orders": [{"order": "spins opposed in none of the Np–Np pairs at 4.54 Å and all at 7.76 Å", "energy_meV_per_magnetic_atom": -0.9}, {"order": "spins opposed in all of the Np–Np pairs at 4.54 Å and none at 7.76 Å", "energy_meV_per_magnetic_atom": -0.7}, {"order": "spins opposed in half of the Np–Np pairs at 4.54 Å and all at 7.76 Å", "energy_meV_per_magnetic_atom": -0.4}, {"order": "spins opposed in all of the Np–Np pairs at 4.54 Å and all at 7.76 Å", "energy_meV_per_magnetic_atom": -0.3}, {"order": "parallel spins", "energy_meV_per_magnetic_atom": 0}]}, "ground_state": {"method": "r²SCAN+rVV10", "program": "dft", "energy_above_hull_meV_per_atom": 43}, "notes_on_the_results": {"notes": ["By their coarse meshes of k-points, the list's energies can be several meV off.", "The magnetic order is undecided, since the lowest states are too close to rank with confidence. One of them has opposed spins and no net moment, and the values are for another.", "This is the lowest state found from 13 collinear starts. The list's distances and energies, per Np, are from rougher runs with fewer k-points, on the structure relaxed from parallel spins. With the full k-points, and relaxed only where that promised a gain, the best other state lies within 0.1 meV per Np of it. In the rougher runs, an opposed order at −0.7 meV per Np has a gap in r²SCAN+rVV10 that is 0.22 eV wider than parallel spins'. The list leaves out further states, from +0.7 up."]}}